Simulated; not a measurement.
{"formula": "MgTiW(PO4)3", "space_group": "Cc", "property": "band gap and magnetic moments under pressure", "method": {"name": "r²SCAN+U (U = 1.4 eV on Ti and 3 eV on W), from cells of slightly less and more volume with the shape and atoms relaxed, at 0 K", "program": "dft", "known_error": "In our tests of r²SCAN on nine mostly stiff crystals without moments, the gap's dE/d ln V was on average 1.0 eV from the measured one and its dE/dP 7 meV per GPa, though a soft crystal's error per GPa can be many times that, and those tests say nothing of a magnet's slopes."}, "notes": ["The slopes leave out spin–orbit coupling, which can change them.", "The remaining notes are on the crystal's structure and ground state.", "The gap in r²SCAN+U may be too narrow, but a U on Mo or W can also open a gap in a crystal that is really a metal.", "The magnetic orders were compared without spin–orbit coupling, which is strong on W, and can change which is lowest.", "r²SCAN+U can choose the wrong magnetic order, or give one to a crystal that really has none.", "A U can give moments to a compound with one d electron that really has none, as it does the metal SrVO₃, and VO₂, whose ions really pair.", "With a U, an order of the d orbitals can distort a crystal far more than it really does."], "caution": "Some of these results are doubtful; see the notes after them.", "structure": {"cell": {"a": 14.649, "b": 8.663, "c": 8.592, "beta": 124.04}, "sites": [["Mg", "4a", 0, 0.2499, 0], ["Ti", "4a", 0.1433, 0.2502, 0.8672], ["W", "4a", 0.3556, 0.248, 0.6494], ["P", "4a", 0.0991, 0.3971, 0.4637], ["P", "4a", 0.2466, 0.0476, 0.258], ["P", "4a", 0.3957, 0.3977, 0.0578], ["O", "4a", 0.0126, 0.3264, 0.2654], ["O", "4a", 0.0805, 0.4277, 0.9484], ["O", "4a", 0.0867, 0.3374, 0.6152], ["O", "4a", 0.1564, 0.1508, 0.102], ["O", "4a", 0.1942, 0.0504, 0.8323], ["O", "4a", 0.2089, 0.3483, 0.4952], ["O", "4a", 0.2837, 0.3602, 0.018], ["O", "4a", 0.3036, 0.0518, 0.6877], ["O", "4a", 0.3415, 0.151, 0.4122], ["O", "4a", 0.4067, 0.3463, 0.9003], ["O", "4a", 0.4164, 0.4233, 0.5712], ["O", "4a", 0.4821, 0.3271, 0.2505]], "relaxed_in": "r²SCAN+U (U = 1.4 eV on Ti and 3 eV on W)", "starting_structure": "a calculated one from the Alexandria database"}, "values": {"gap_slope_with_pressure_meV_per_GPa": -7.4, "gap_slope_with_log_volume_eV": 0.95, "least_direct_gap_slope_with_log_volume_eV": 0.88, "log_moment_slope_with_log_volume": 0.12, "hydrostatic_bulk_modulus_GPa": 128}, "ground_state": {"method": "r²SCAN+U", "program": "dft", "energy_above_hull_meV_per_atom": 35, "band_gap_eV": 1.06, "band_gap_with_spin_orbit_eV": 1.07, "magnetic_order": "ferrimagnetic", "kind_of_order_is_decided_in_this_method": false}, "notes_on_the_results": {"notes": ["With 2% less and more volume (steps of 0.02 in ln V), and the shape and atoms relaxed, in the same magnetic order, the pressure changes by +2.68 and −2.45 GPa, which is a bulk modulus of 128 GPa. Each 1% of volume changes a by 0.45%, b by 0.27% and c by 0.46%, and the angles too.", "The r²SCAN+U gap changes by −18 meV when squeezed and by +20 meV when stretched, so dE/d ln V is 0.95 eV and dE/dP is −7.4 meV per GPa.", "The least direct gap changes by −18 meV when squeezed and by +18 meV when stretched, so its dE/d ln V is 0.88 eV and its dE/dP is −6.9 meV per GPa.", "The integral of the spin density's size, which is 0.17 μB per atom, changes by −0.22% when squeezed and by +0.24% when stretched, so d ln m/d ln V is 0.12. The net moment doesn't change.", "A slope of under 1 eV in the volume is within the method's error, so even its sign is unsure.", "The remaining notes are on the crystal's structure and ground state.", "The crystal's relaxation began in space group R3c with 36 atoms in the primitive cell, and didn't keep that symmetry.", "The lowest calculated mixture of competing phases rests on the fitted energy of W, with which that metal's compounds are usually off by 0.1 eV for each of its atoms, and seldom by over 0.3. Alloys and other metal-rich compounds of W are left out in r²SCAN+U, and one of them might lower the mixture.", "The magnetic order is undecided, since the lowest states are too close to rank with confidence.", "The gap depends on the order: in r²SCAN+U and on the same k-points, another state, with opposed spins and no net moment, has a gap that is 0.07 eV wider."]}, "run_times": {"this_property": ["r²SCAN+U relaxation in a fixed cell, 9 runs (36 atoms, 96 k-points, spin-polarised): from 96 s (4 steps) to 11 min (7 steps) on 16 vCPUs, summing to 47 min.", "r²SCAN+U single point with band energies, 3 runs (36 atoms, 96 k-points, bands at 33 k-points, spin-polarised): 1.8 to 2.0 min each on 16 vCPUs (Intel Xeon), summing to 5.7 min.", "Together these used 14 vCPU-hours."]}}